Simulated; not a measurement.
{"formula": "C10H6O4N4", "space_group": "Fmmm", "property": "refractive index and optical absorption", "method": {"name": "r²SCAN+rVV10 by independent particles, moved to HSE06's gap, without excitons, local fields, phonons or spin–orbit coupling", "program": "dft", "known_error": "In our tests on three crystals of molecules or rare-gas atoms the refractive index was 6 to 9% too high, partly because their relaxed cells are denser than the measured ones."}, "notes": ["Local fields, which are strong in a molecule or a molecular ion, would lower the index most along its bonds, and can halve the birefringence, though they hardly changed a carbonate's.", "The onsets rest on HSE06's gap, which is too narrow in such crystals, and leave out excitons, which lower a real edge and so take back much of that error, or reverse it. In our two tests, that gap lay 0.3 and 0.4 eV above the measured edge of absorption.", "The remaining notes are on the crystal's structure and ground state.", "In a crystal of molecules, the gap in r²SCAN+rVV10 was typically 35 to 45% narrower than by G₀W₀ in our tests."], "values": {"refractive_index_at_long_wavelengths": 1.92, "electronic_permittivity": 3.7, "refractive_index_at_589_nm": 2.03, "refractive_index_at_589_nm_by_polarisation": {"along a": 1.54, "along b": 2.23, "along c": 2.24}, "birefringence_at_long_wavelengths": 0.596, "birefringence_at_589_nm": 0.706, "abbe_number": 9.6, "onset_of_direct_absorption_at_1_per_μm_eV": 2.99, "onset_above_band_gap_eV": 0.04, "onset_of_direct_absorption_at_10_per_μm_eV": 3.34, "direct_absorption_at_589_nm_per_μm": 0, "efficiency_of_an_ideal_solar_cell_0.5_μm_thick_by_direct_absorption_percent": 4.6}, "structure": {"cell": {"a": 5.846, "b": 8.907, "c": 17.129}, "sites": [["C", "8h", 0, 0.1576, 0], ["C", "16m", 0, 0.0791, 0.07], ["C", "16m", 0, 0.1616, 0.144], ["H", "8h", 0, 0.2792, 0], ["H", "16m", 0, 0.1256, 0.2648], ["O", "16m", 0, 0.1985, 0.3521], ["N", "16m", 0, 0.077, 0.2088]], "relaxed_in": "r²SCAN+rVV10", "starting_structure": "a measured one from the Crystallography Open Database"}, "ground_state": {"method": "r²SCAN+rVV10", "program": "dft", "energy_above_hull_meV_per_atom": 213, "magnetic_order": "none"}, "notes_on_the_results": {"notes": ["Every transition is moved up by 0.82 eV, which makes the least direct gap 2.96 eV, as in HSE06. That is also its band gap, to within 0.02 eV.", "The transition across r²SCAN+rVV10's least direct gap, at Γ, is weak: its Kane energy 2|p|²/m is 0.32 eV, as a mean over polarisations (0.00 along a, 0.00 along b and 0.96 along c). The first transition at that point whose mean Kane energy is 1 eV or more lies 2.05 eV higher.", "Some polarisation reaches 1 per μm at 2.96 eV, and at 3.29 eV all of them do, a spread of 0.33 eV. By axis, it is first reached at 3.29 eV along a, 3.25 eV along b and 2.96 eV along c.", "Up to 10 eV, the mean ε₂, smoothed by 0.1 eV, has peaks of 4.4 at 3.7 eV, 6.3 at 5.2 eV, 2.4 at 6.9 eV and 1.8 at 8.4 eV.", "Sunlight (AM1.5G) offers 2.1 mA/cm² above the band gap of 2.95 eV, of which a film 500 nm thick on a mirror, with no reflection at its front, absorbs 1.9. With only the radiative loss of a perfect absorber with that gap, a film's efficiency would be 4.6%.", "The remaining notes are on the crystal's structure and ground state.", "Its volume ends 6% smaller than in the measured structure from which it began. The calculation leaves out thermal and zero-point expansion."]}, "run_times": {"this_property": ["HSE06 single point with band energies (24 atoms, 63 k-points, bands at 9 k-points): 23 s on 16 vCPUs (AMD EPYC).", "r²SCAN+rVV10 single point with independent-particle optics (24 atoms, 96 k-points, 48-point k-mesh for the optics, 102 bands, k·p interpolation between the k-points): 70 s on 4 vCPUs (AMD EPYC).", "r²SCAN+rVV10 single point with independent-particle optics (24 atoms, 96 k-points, 1 k-point for the optics, 32 empty bands): 25 s on 4 vCPUs (AMD EPYC).", "Together these used 12 vCPU-minutes."]}}